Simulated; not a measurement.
{"formula": "LaHg", "space_group": "Pm-3m", "property": "surface energy and work function", "of": {"face": "(1 0 0)", "terminations": ["La, with Hg at 1.95 Å beneath it as cut", "Hg, with La at 1.95 Å beneath it as cut"]}, "method": {"name": "r²SCAN on a slab", "program": "dft", "known_error": "In our r²SCAN tests on four faces of Fe and Ni, work functions were 0.25 to 1.0 eV too low, and Fe's mean surface energy matched measurement; other magnets' are untested."}, "notes": ["The slab was started in the crystal's magnetic order, and no other was tried at the face.", "The surface stress is rough: in our test on one face of a metal, it went from 0.8 to 1.9 N/m with the mesh and the thickness.", "The cut breaks 26.4 La–Hg (3.37 Å) and 6.6 La–La (3.90 Å) bonds per nm², for the two new faces together.", "The slab's two sides differ, so its energy and stress are their means, and any pair of numbers is in the order of the terminations.", "The slab is bare and stoichiometric. A learned potential (PET-OMat) chose its cut and starting positions, from which r²SCAN relaxed it, with its middle held. A reconstruction may have been missed, and no other thickness was tried.", "The values leave out spin–orbit coupling."], "caution": "The crystal's structure or ground state is in some doubt; see the notes after the results.", "structure": {"cell": {"a": 3.896}, "sites": [["La", "1a", 0, 0, 0], ["Hg", "1b", 0.5, 0.5, 0.5]], "relaxed_in": "r²SCAN", "starting_structure": "a measured one from the Crystallography Open Database", "slab": {"atoms": 8, "thickness_A": 15.6, "surface_cell": {"a": 3.9, "b": 3.9, "gamma": 90.0}}}, "values": {"mean_surface_energy_J_per_m2": 0.99, "work_function_eV": [2.98, 4.07], "mean_tensile_surface_stress_averaged_over_directions_N_per_m": 0.5, "outer_atoms_move_out_from_slab_middle_A": [{"La": -0.16}, {"Hg": -0.09}]}, "ground_state": {"method": "r²SCAN", "program": "dft", "energy_above_hull_meV_per_atom": 0, "magnetic_order": "ferromagnetic"}, "notes_on_the_results": {"notes": ["Another cut of this face gives 0.99 J/m².", "The remaining notes are on the crystal's structure and ground state.", "DFT often gives a metal weak moments that the real one lacks, so this one's may not be real."]}, "run_times": {"this_property": ["The learned potential PET-OMat, first guess at the structure, which DFT may not use (2 atoms): 7 s on 4 vCPUs (AMD EPYC).", "The learned potential PET-OMat, screening and relaxations of candidate slabs, 3 runs (at most 96 atoms): from 25 s (1 face) to 51 s (8 faces) on 16 vCPUs (AMD EPYC), summing to 1.7 min.", "r²SCAN relaxation in a fixed cell, 5 runs (spin-polarised, cell with vacuum): from 50 s (8 atoms, 100 k-points, 3 steps) to 4.5 min (28 atoms, 28 k-points, 4 steps) on 16 vCPUs (Intel Xeon), summing to 8.3 min.", "r²SCAN single point, 4 runs (spin-polarised, cell with vacuum): from 32 s (12 atoms, 140 k-points) to 2.2 min (28 atoms, 60 k-points) on 16 vCPUs, summing to 5.0 min.", "r²SCAN single point, 6 runs (spin-polarised): from 29 s (2 atoms, 3,332 k-points) to 3.1 min (4 atoms, 1,740 k-points) on 4 vCPUs (Intel Xeon), summing to 10 min.", "Together these used 4.7 vCPU-hours.", "These runs were for 5 cuts of its faces together."]}}